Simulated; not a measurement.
{"formula": "Ba2In3Bi4", "space_group": "Cmce", "property": "plasma frequency and Fermi velocity", "method": {"name": "r²SCAN+rVV10", "program": "The DFT code and BoltzTraP2 26.3.1", "known_error": "In our tests on 28 metals, its plasma frequencies missed the measured ones by 13% in the median and were mostly too high, most of all in the magnets Fe and FeSn, at 1.7 and 2.6 times the measured."}, "notes": ["BoltzTraP2 interpolated the bands from 1122 irreducible k-points. The sums over the Fermi surface are at 300 K, without spin–orbit coupling. The plasma frequency is Drude's, unscreened. All electrons are taken to have one mean free path λ, which isn't calculated. Correlations that make electrons heavier are left out."], "structure": {"cell": {"a": 7.387, "b": 17.574, "c": 9.24}, "sites": [["Ba", "8f", 0, 0.1153, 0.4247], ["In", "4a", 0, 0, 0], ["In", "8e", 0.25, 0.2808, 0.25], ["Bi", "8e", 0.25, 0.4524, 0.25], ["Bi", "8f", 0, 0.1857, 0.05]], "relaxed_in": "r²SCAN+rVV10", "starting_structure": "a calculated one from the Alexandria database"}, "values": {"plasma_frequency_eV": 2.94, "rms_fermi_velocity_1e5_m_per_s": 4.96, "resistivity_times_mean_free_path_1e-16_ohm_m2": 31.5, "lowest_plasma_frequency_eV": 1.67, "highest_plasma_frequency_eV": 3.88, "resistivity_times_mean_free_path_along_best_axis_1e-16_ohm_m2": 21.0, "resistivity_times_mean_free_path_along_worst_axis_1e-16_ohm_m2": 76.0}, "ground_state": {"method": "r²SCAN+rVV10", "program": "dft", "energy_above_hull_meV_per_atom": 24, "magnetic_order": "none"}, "notes_on_the_results": {"notes": ["The plasma frequency is 3.88 eV along a, 2.84 along c and 1.67 along b, with a root mean square of 2.94. On their own k-mesh, these sums have 0.45 states per eV and atom at the Fermi level.", "The resistivity times λ is 21.0 × 10⁻¹⁶ Ω m² along a, 28.9 along c and 76.0 along b, with a harmonic mean of 31.5."]}, "run_times": {"this_property": ["r²SCAN+rVV10 single point with band energies, 9 runs (18 atoms, 96 k-points): from 34 s (bands at 37 k-points) to 8.8 min (bands at 1,122 k-points) on 16 vCPUs, summing to 20 min.", "BoltzTraP2, band interpolation and Boltzmann transport, 5 runs (18 atoms): from 3 s (7 bands, 37 irreducible k-points) to 10 s (8 bands, 1,122 irreducible k-points) on 4 vCPUs (AMD EPYC), summing to 22 s.", "Together these used 5.3 vCPU-hours."]}}